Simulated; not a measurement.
{"formula": "CaP4O11", "space_group": "P2_1/c", "property": "elastic stiffness", "method": {"name": "r²SCAN, from the stresses under strains of about 1% with the atoms relaxed, at 0 K", "program": "dft", "known_error": "In our tests of r²SCAN on semiconductors and insulators without moments, the bulk modulus was typically 6% from the measured one (167 crystals), and the shear modulus 4%, mostly too high (57)."}, "notes": ["The constants are the independent ones, in Voigt's notation, with x along a and y in the plane of a and b.", "The first three moduli are a polycrystal's, as Hill's means of Reuss's and Voigt's bounds, and they give the sound speeds and the Debye temperature. The hydrostatic bulk modulus is a single crystal's, in the limit of zero pressure. The minimum conductivity is Cahill's estimate of what vibrations alone would carry in the same solid fully disordered, at high temperature, and isn't the crystal's.", "An elastically stable crystal can still have unstable vibrations.", "The remaining notes are on the crystal's structure and ground state.", "The gap in r²SCAN is typically 20 to 30% too narrow, by our tests."], "values": {"bulk_modulus_GPa": 30.8, "shear_modulus_GPa": 21.8, "young_modulus_GPa": 52.9, "poisson_ratio": 0.21, "elastically_stable": true, "elastic_constants_GPa": {"C11": 36.0, "C12": 13.3, "C13": 24.0, "C22": 62.8, "C23": 21.6, "C33": 90.8, "C44": 25.4, "C55": 20.6, "C66": 26.9, "C15": 1.9, "C25": 7.4, "C35": 14.1, "C46": 0.3}, "density_g_per_cm3": 2.32, "hydrostatic_bulk_modulus_GPa": 27.4, "bulk_modulus_bounds_GPa": [27.4, 34.2], "shear_modulus_bounds_GPa": [20.3, 23.3], "universal_anisotropy_index": 0.97, "bulk_over_shear_modulus": 1.41, "young_moduli_along_x_y_z_GPa": [28.3, 54.6, 65.5], "linear_compressibilities_along_x_y_z_per_TPa": [21.5, 11.0, 4.08], "longitudinal_sound_speed_km_per_s": 5.08, "transverse_sound_speed_km_per_s": 3.07, "mean_sound_speed_km_per_s": 3.39, "debye_temperature_K": 408, "minimum_lattice_thermal_conductivity_W_per_m_K": 1.0}, "structure": {"cell": {"a": 8.617, "b": 12.723, "c": 12.157, "beta": 133.01}, "sites": [["Ca", "4e", 0.0057, 0.0282, 0.2358], ["P", "4e", 0.0019, 0.7128, 0.9073], ["P", "4e", 0.3471, 0.1565, 0.604], ["P", "4e", 0.3478, 0.667, 0.2289], ["P", "4e", 0.3581, 0.504, 0.6699], ["O", "4e", 0.0027, 0.6049, 0.864], ["O", "4e", 0.0277, 0.1939, 0.1759], ["O", "4e", 0.1692, 0.2217, 0.575], ["O", "4e", 0.2195, 0.7338, 0.082], ["O", "4e", 0.2244, 0.6093, 0.2505], ["O", "4e", 0.23, 0.5295, 0.7058], ["O", "4e", 0.2706, 0.0127, 0.0166], ["O", "4e", 0.2839, 0.0933, 0.4792], ["O", "4e", 0.4574, 0.0945, 0.7532], ["O", "4e", 0.4979, 0.5987, 0.2276], ["O", "4e", 0.4921, 0.7464, 0.8552]], "relaxed_in": "r²SCAN", "starting_structure": "a calculated one from the Materials Project"}, "ground_state": {"method": "r²SCAN", "program": "dft", "energy_above_hull_meV_per_atom": 0, "magnetic_order": "none"}, "run_times": {"this_property": ["r²SCAN relaxation in a fixed cell for the elastic constants, 9 runs (64 atoms, 24 k-points): from 31 s (2 steps) to 86 s (7 steps) on 16 vCPUs (AMD EPYC), summing to 9.5 min."]}}